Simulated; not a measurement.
{"formula": "SrMnIrAs2", "space_group": "I-4m2", "property": "magnetic ground state among collinear orders", "method": {"name": "r²SCAN", "program": "dft", "known_error": "On metals of V to Ni other than oxides and halides in our tests, it told rightly whether a magnet has a net moment or is an antiferromagnet in 82 of 96, made strong magnets' net moments 14% too large on average, and gave moments to 13 of 22 that have no magnetic order. Its competing phases and elements may have used any of our builds. Put on one zero, their energies agreed within 0.13 meV per atom in nine of ten, but about one magnetic run in fifty ended in another state."}, "notes": ["The moments are spins alone, and a site's is that within a sphere whose radius is about 0.4 of its atom's shortest bond.", "The values with spin–orbit coupling rest on a further run, with no atom moved and the spins started along c. All the others leave it out.", "Plain r²SCAN's moments in the antiferromagnetic metals that we tested were about right where the measured ones are large, but 1 to 2 μB too high where those are about 2 μB or less. Plain r²SCAN also gives moments, small or large, to many metals that have no magnetic order."], "caution": "Some of these results are doubtful; see the notes after them.", "values": {"magnetic_order": "antiferromagnetic", "kind_of_order_is_decided_in_this_method": true, "net_moment_μB_per_formula_unit": 0.0, "site_moments_μB": {"Mn": [3.55, -3.55], "As": [0.06, -0.06, 0.0]}, "with_spin_orbit": {"sizes_of_spin_moments_μB": {"Mn": 3.54}}, "without_it_on_the_same_k_points": {"sizes_of_spin_moments_μB": {"Mn": 3.55}}, "list_of_orders": [{"order": "the ground state's order (spins opposed in half of the Mn–Mn pairs at 4.02 Å and half at 6.92 Å)", "energy_meV_per_magnetic_atom": -119}, {"order": "spins opposed in all of the Mn–Mn pairs at 4.02 Å and half at 6.92 Å", "energy_meV_per_magnetic_atom": -85}, {"order": "parallel spins", "energy_meV_per_magnetic_atom": 0}, {"order": "spins opposed in none of the Mn–Mn pairs at 4.02 Å and all at 6.92 Å", "energy_meV_per_magnetic_atom": 25}]}, "structure": {"cell": {"a": 4.012, "c": 12.526}, "sites": [["Sr", "2a", 0, 0, 0], ["Mn", "2c", 0, 0.5, 0.25], ["Ir", "2d", 0, 0.5, 0.75], ["As", "4e", 0, 0, 0.368]], "relaxed_in": "r²SCAN", "starting_structure": "a calculated one from the Open Quantum Materials Database"}, "ground_state": {"method": "r²SCAN", "program": "dft", "energy_above_hull_meV_per_atom": 98}, "notes_on_the_results": {"notes": ["By their coarse meshes of k-points, the list's energies can be several meV off.", "Spins are opposed in half of the Mn–Mn pairs at 4.01 Å and in all at 5.67 Å. The spins form alternating (101) layers, 3.8 Å apart.", "This is the lowest state found from eight collinear starts. The list's distances and energies, per Mn, are from rougher runs with fewer k-points, on the structure relaxed from parallel spins. With the two compared states relaxed and with the full k-points, this state lies 132 meV per Mn below parallel spins.", "In its magnetic order, a distortion shifts atoms by up to 0.02 Å, which is averaged out in the structure that is given."]}}